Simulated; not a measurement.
{"formula": "Pr3Au6Sn5", "space_group": "Pmmn", "property": "electric field gradients and quadrupole couplings", "method": {"name": "r²SCAN", "program": "our DFT code", "known_error": "In our tests on 74 crystals, 83 quadrupole couplings of various elements lay typically 10% from the measured ones, and within 25% four times in five, though small ones can be far off."}, "notes": ["Spin–orbit coupling is left out, which can move the gradients at and beside Au and Sn. In our tests it moved some heavy elements' by next to nothing, and Bi's in Bi₂Se₃ by over half.", "In our tests on five metals of lanthanides with 4f in the core, each relaxed in both codes, our DFT code's and VASP's gradients at atoms other than the lanthanide and Pt differed by up to a quarter, and small ones and their asymmetries by more.", "The remaining notes are on the crystal's structure and ground state.", "Pr is calculated as trivalent, with its 4f electrons held in the core, so their moment and levels are left out. Its PAW file is pslibrary's, regenerated with an added f projector that was set by agreement with VASP.", "The ground state's values with spin–orbit coupling are our DFT code's without it, plus the changes that VASP finds in r²SCAN, since our DFT code can't add it with our PAW files that hold 4f electrons in the core."], "caution": "Some of these results are doubtful; see the notes after them.", "structure": {"origin_choice": 2, "cell": {"a": 4.575, "b": 13.609, "c": 10.475}, "sites": [["Pr", "2a", 0.25, 0.25, 0.2441], ["Pr", "4e", 0.25, 0.5691, 0.2456], ["Au", "2b", 0.25, 0.75, 0.0358], ["Au", "2b", 0.25, 0.75, 0.4522], ["Au", "4e", 0.25, 0.1033, 0.979], ["Au", "4e", 0.25, 0.5831, 0.6217], ["Sn", "2a", 0.25, 0.25, 0.7825], ["Sn", "4e", 0.25, 0.1116, 0.5225], ["Sn", "4e", 0.25, 0.5869, 0.8767]], "relaxed_in": "r²SCAN", "starting_structure": "a calculated one from the Materials Project"}, "values": {"sites": null}, "ground_state": {"method": "r²SCAN", "program": "our DFT code", "energy_above_hull_meV_per_atom": 0, "magnetic_order_without_4f_moments": "none"}, "notes_on_the_results": {"notes": ["The gradients are for atoms at rest. Vzz is the tensor's principal value of largest size, in 10²¹ V/m², and η its asymmetry. C_Q is the size of eQVzz/h, for ¹⁹⁷Au, which has spin 3/2 and Q = +547 mb (Stone, IAEA, INDC(NDS)-0833, 2021). A site's number counts its element's sites in the structure's order. None is given as a value, since a gradient at Au didn't settle.", "At Au1, Vzz = −4.67 along b and η = 0.70, so ¹⁹⁷Au has C_Q = 61.8 MHz and its NQR line at 33.3 MHz. A coarser mesh of k-points changes it by 7%.", "At Au2, Vzz = −7.69 along b and η = 0.13, so ¹⁹⁷Au has C_Q = 102 MHz and its NQR line at 51.0 MHz.", "At Au3, Vzz = −13.6 at 61° to its shortest bond (to Sn) and η = 0.83, so ¹⁹⁷Au has C_Q = 180 MHz and its NQR line at 99.9 MHz.", "The gradient at Au4 didn't settle, since its Vzz of about −1.53 changes by 0.55 on a coarser mesh of k-points.", "By Löwdin's projections, Au1's d orbitals hold 9.67 electrons, and dxy + dx²−y² − (dxz + dyz)/2 − dz² is +0.02, with z along the axis of Vzz; Au2's d orbitals hold 9.67 electrons, and dxy + dx²−y² − (dxz + dyz)/2 − dz² is +0.03, with z along the axis of Vzz; Au3's d orbitals hold 9.65 electrons, and dxy + dx²−y² − (dxz + dyz)/2 − dz² is +0.02, with z along the axis of Vzz. These counts move charge from anions to cations, so they compare only between sites with like neighbours, and to about 0.03 electron. A positive imbalance makes Vzz more positive, but uneven p orbitals, which aren't counted, often outweigh it.", "Vzz at other sites: Pr1 −2.55, Pr2 +2.89, Sn1 +17.0, Sn2 +16.7, Sn3 +5.18. Vzz at Pr is unsure, since the 4f electrons are frozen as a round shell, which leaves out their own gradient.", "At another element's site that isn't called unsure, a coarser mesh of k-points may change the gradient by up to a quarter, or by 0.04 × 10²¹ V/m² where it is small."]}, "run_times": {"this_property": ["Our DFT code, r²SCAN single point with electric field gradients, 2 runs (28 atoms, 800 eV cutoff): 2.2 min (84 k-points) and 3.5 min (162 k-points) on 16 vCPUs (Intel Xeon).", "Our DFT code, r²SCAN single point (28 atoms, 144 k-points): 98 s on 16 vCPUs (Intel Xeon).", "Together these used 1.9 vCPU-hours."]}}